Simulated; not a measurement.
{"formula": "Ag2FeGeS4", "space_group": "I-4", "property": "lattice thermal conductivity", "of": {"temperature_K": 600}, "method": {"name": "the phonons' Boltzmann equation with three-phonon, four-phonon and isotope scattering but none by spins, and wave-like tunnelling between branches, on forces from r²SCAN", "program": "The DFT code, phono3py 4.13 and FourPhonon 1.3, with our own scripts for the force constants", "known_error": "In our tests near 300 K, some in PBEsol, crystals that were too anharmonic for this method or had imaginary modes came out at 0.3 to 4 times the measured value."}, "notes": ["The crystal is taken as perfectly ordered, and any mixing of its elements on one kind of site, as in a solid solution, would usually lower the conductivity, and greatly if their masses differ widely.", "An element's sites are numbered in the order in which the structure lists them.", "Wavevectors q are in the reciprocal axes of the conventional cell.", "The remaining notes are on the crystal's structure and ground state.", "r²SCAN can choose the wrong magnetic order, or give one to a crystal that really has none."], "caution": "Some of these results are doubtful; see the notes after them.", "values": {"conductivity_W_per_m_K": null}, "structure": {"cell": {"a": 5.688, "c": 10.59}, "sites": [["Ag", "2a", 0, 0, 0], ["Ag", "2c", 0, 0.5, 0.25], ["Fe", "2b", 0, 0, 0.5], ["Ge", "2d", 0, 0.5, 0.75], ["S", "8g", 0.2086, 0.2564, 0.6264]], "relaxed_in": "r²SCAN", "starting_structure": "a calculated one from the Open Quantum Materials Database"}, "ground_state": {"method": "r²SCAN", "program": "dft", "energy_above_hull_meV_per_atom": 0, "magnetic_order": "antiferromagnetic"}, "notes_on_the_results": {"notes": ["The conductivity isn't settled, since in displacements as large as thermal motion's at 600 K the cubic forces are 31.5% of the harmonic ones, and we trust force constants of the lattice at rest only up to 30%. The fitted force constants give no imaginary phonon.", "Its phonons' widths are on average 10.0% of their frequencies, where we trust this perturbation theory only up to 8%. Without four-phonon scattering, whose calculated rates are unsure once they are so high, the mean width would be 6.7%. The solution itself came to 0.51 W/(m K), as a mean over directions. That and the figures below may be far off, and count as no values. In our tests, crystals that were too anharmonic mostly came out at 0.4 to 0.9 times their measured conductivities, but CuI at 4 times. The force constants were fitted to the forces in 86 randomly displaced supercells, with Born charges found by perturbation theory with PBEsol+U, on the crystal as relaxed in that, with a U of 3.5 eV on Fe.", "By direction, the solution came to 0.51 W/(m K) in the plane of a and b, and 0.51 along c.", "The forces are those of the antiferromagnetic state that was calculated, at 0 K. Its spins then have less symmetry than the crystal, so the fit averages the force constants over their domains, and misses the harmonic forces by 0.9%. Heat that the spins carry is left out, and so is their scattering of phonons. That scattering would lower the lattice's part, above all where the spins are disordered. In our test at 300 K, MnF₂, MnO and MnTe, and NiO and Fe₂O₃ with a U, came out at 0.7 to 1.4 times their measured conductivities, but Cr₂O₃ at 3.4 times.", "The heat capacity is 1.89 MJ/(m³ K). In displacements as large as classical thermal motion's, the cubic forces are 32% of the harmonic ones. The strongest bonds set that figure, which says little of a loosely held atom. Over all the modes, most of which carry little heat, the phonons' widths are on average 10.0% of their frequencies, and would be 6.7% without four-phonon scattering. Four-phonon collisions make 42% of the scattering of those that carry the heat.", "Half of the heat is carried by phonons below 28 cm⁻¹, and nine tenths below 120, in a spectrum that reaches 386 and whose widest gap runs from 242 to 268. Half is carried by free paths of over 6.3 nm, in modes that hold 0.64% of the heat capacity. Half is carried by phonons that are faster than 1.6 km/s, and half by those that live longer than 3.6 ps. These medians follow whichever modes still carry the heat, so more scattering can raise them.", "By frequency, in steps of 20 cm⁻¹ from zero, the shares of the heat are 26, 39, 13, 4, 1, 6, 3, 2, 1 and 0%, with 5% above 200. By branch, counted from the lowest at each wavevector, the first 6 carry 26, 27, 16, 3, 6 and 4%, and the other 18 together 19%.", "These are the 8 modes with the largest shares of the heat on this mesh of 1,210 wavevectors, each with its number of equivalent wavevectors, its frequency, speed and lifetime, and their joint share: branch 2 at q = (1/11, 0, 0), ×4, 12 cm⁻¹, 2.3 km/s, 28 ps, 6.5%; branch 3 at q = (0, 0, 1/5), ×2, 25 cm⁻¹, 3.7 km/s, 16 ps, 6.1%; branch 3 at q = (1/11, 0, 0), ×4, 22 cm⁻¹, 4.1 km/s, 6.1 ps, 4.5%; branch 1 at q = (1/11, 0, 1/5), ×8, 13 cm⁻¹, 1.5 km/s, 20 ps, 4.0%; branch 2 at q = (1/11, 0, 1/5), ×8, 20 cm⁻¹, 2.1 km/s, 7.3 ps, 2.9%; branch 1 at q = (1/11, 0, 0), ×4, 11 cm⁻¹, 2.0 km/s, 14 ps, 2.4%; branch 1 at q = (1/11, 1/11, 1/5), ×8, 17 cm⁻¹, 1.6 km/s, 13 ps, 2.4%; branch 2 at q = (1/11, 1/11, 1/5), ×8, 18 cm⁻¹, 1.7 km/s, 7.2 ps, 1.6%. The modes nearest Γ also stand for the longer waves that the mesh misses, so their shares, and those of the lowest frequencies, depend on the mesh. The four-phonon rates are sampled at random, so the lifetime and share of a mode that is scattered mostly that way can be far off.", "It would be 54% higher without four-phonon scattering, the same with one isotope of each element, and the same by relaxation times, which treat every collision as resisting the flow. Tunnelling between modes gives 39% of it, or 0.20 W/(m K), which is left out of the shares of the heat above. Our own correction for the longest sound waves, which phono3py's mesh samples poorly, gives 9% of the conductivity. In grains of 100 nm, whose walls scatter every phonon, it is 0.47 W/(m K), or 92% as much. That includes 0.20 W/(m K) of tunnelling, which was calculated again with the walls' scattering added to the modes' widths. Of the heat in those grains, tunnelling aside, half is carried below 32 cm⁻¹ and nine tenths below 124, and the lowest three branches carry 64%. With tunnelling, the conductivity within such a grain is 0.47 W/(m K) along a, 0.47 along b and 0.46 along c. Tunnelling isn't calculated again for the mean values without four-phonon scattering and with one isotope of each element, but is held at 0.20 W/(m K).", "By the fitted force constants, the lowest optical mode at Γ is 37 cm⁻¹, moving the atoms mostly perpendicular to c, with 83% of its kinetic energy on Ag (43% on Ag2 and 39% on Ag1) and 13% on S; and the lowest mode of the waves that double the cell, at q = (1/2, 0, 1/2), is 33 cm⁻¹, with 69% of its kinetic energy on Ag (36% on Ag1 and 33% on Ag2) and 17% on S. Under 40 cm⁻¹ the fit can be off by tens of cm⁻¹, and can hide a weak instability. A mode can be low because its atoms are heavy, so these shares needn't show which atom is held most loosely.", "At 600 K its phonons are strongly damped. Heat then also shifts their frequencies, which is left out, and can change the value by a third or more.", "A separate calculation of its harmonic spectrum, by frozen waves, found no imaginary mode at its own wavevectors.", "The remaining notes are on the crystal's structure and ground state.", "Without a U, the gap in r²SCAN of a compound with moments on an open d shell can be several times too narrow."]}, "run_times": {"this_property": ["Drawing of randomly displaced supercells: 1 s on 4 vCPUs (AMD EPYC).", "r²SCAN single point, 90 runs (spin-polarised): from 18 s (48 atoms, 6 k-points) to 86 s (80 atoms, 12 k-points) on 16 vCPUs (AMD EPYC), summing to 59 min.", "PBEsol+U single point, 4 runs (16 atoms, spin-polarised): from 11 s (18 k-points, light settings) to 22 s (32 k-points) on 4 vCPUs (AMD EPYC), summing to 59 s.", "PBEsol+U single point (16 atoms, 126 k-points, spin-polarised): 26 s on 16 vCPUs (AMD EPYC).", "PBEsol+U search for the lowest filling of the orbitals, 2 runs (16 atoms, 12 k-points, spin-polarised, light settings): 21 to 26 s each on 4 vCPUs (AMD EPYC).", "PBEsol+U relaxation (16 atoms, 32 k-points, spin-polarised, 5 steps): 14 s on 16 vCPUs (AMD EPYC).", "PBEsol+U single point with band energies, 2 runs (16 atoms, 126 k-points, spin-polarised): 21 s (bands at 14 k-points) and 46 s (bands at 115 k-points) on 16 vCPUs (AMD EPYC).", "PBEsol+U DFPT permittivity and Born charges with their ground state (16 atoms, 80 k-points, 168-point k-mesh for the density and further k-points of its own for the field's response, spin-polarised): 7.7 min on 16 vCPUs (AMD EPYC).", "phono3py and FourPhonon, phonon Boltzmann transport with three-phonon scattering and randomly sampled four-phonon processes, after a fit of force constants to given forces (8 atoms, 1,210 three-phonon q-points): 3.0 min on 16 vCPUs (AMD EPYC).", "Together these used 19 vCPU-hours."]}}